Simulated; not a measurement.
{"formula": "TiNi4Pt", "space_group": "F-43m", "property": "magnetic moments under pressure", "method": {"name": "r²SCAN, from cells of slightly less and more volume with the shape and atoms relaxed, at 0 K", "program": "dft", "known_error": "In our tests of r²SCAN on three strongly magnetic metals, the net moment's fall with pressure was within 12% of the measured one in two of them, but three times too small in YFe₂, and in 29 crystals whose d ln m/d ln V was 1 or more, another meta-GGA found no magnetic order in half, and typically differed by a factor of two in the rest."}, "notes": ["The values leave out spin–orbit coupling."], "caution": "The crystal's structure or ground state is in some doubt; see the notes after the results.", "structure": {"cell": {"a": 6.596}, "sites": [["Ti", "4a", 0, 0, 0], ["Ni", "16e", 0.6245, 0.6245, 0.6245], ["Pt", "4c", 0.25, 0.25, 0.25]], "relaxed_in": "r²SCAN", "starting_structure": "a calculated one from the Alexandria database"}, "values": {"log_moment_slope_with_log_volume": 2.52, "hydrostatic_bulk_modulus_GPa": 225}, "ground_state": {"method": "r²SCAN", "program": "dft", "energy_above_hull_meV_per_atom": 48, "magnetic_order": "ferromagnetic"}, "notes_on_the_results": {"notes": ["With 2% less and more volume (steps of 0.02 in ln V), and the shape and atoms relaxed, in the same magnetic order, the pressure changes by +4.72 and −4.28 GPa, which is a bulk modulus of 225 GPa.", "The integral of the spin density's size, which is 0.34 μB per atom, changes by −5.07% when squeezed and by +5.02% when stretched, so d ln m/d ln V is 2.52. The net moment changes by −0.038 and +0.034 μB per formula unit.", "The remaining notes are on the crystal's structure and ground state.", "DFT often gives a metal weak moments that the real one lacks, so this one's may not be real."]}, "run_times": {"this_property": ["r²SCAN relaxation in a fixed cell, 3 runs (6 atoms, 11×11×11 k-mesh, spin-polarised): from 8 s to 13 s (both of those: 3 steps) on 16 vCPUs, summing to 29 s."]}}